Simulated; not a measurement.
{"formula": "CaCr(PO4)2", "space_group": "P-3", "property": "electric field gradients and quadrupole couplings", "method": {"name": "r²SCAN+U (U = 1 eV on Cr)", "program": "dft", "known_error": "In our tests on 74 crystals, none a known magnet or with a U, 83 quadrupole couplings lay typically 10% from the measured ones, but small ones can be far off, and in four salts with nearly degenerate d orbitals Fe's Mössbauer splittings were mostly 1.6 to 3 times too large."}, "notes": ["The gradients are for atoms at rest. Vzz is the tensor's principal value of largest size. A coupling is the size of eQVzz/h, for the isotope's tabulated quadrupole moment Q (Stone, IAEA, INDC(NDS)-0833, 2021). A site's number counts its element's sites in the structure's order.", "The gradients are those of the magnetic state, whose order, uneven filling of the orbitals or slight distortion can give a site a gradient or an asymmetry that the structure's symmetry forbids. Where it makes a site's atoms differ, the largest is given. An NQR line leaves out the hyperfine field of that order, which would split it.", "The remaining notes are on the crystal's structure and ground state.", "r²SCAN+U can choose the wrong magnetic order, or give one to a crystal that really has none."], "caution": "The crystal's structure or ground state is in some doubt; see the notes after the results.", "structure": {"cell": {"a": 4.781, "c": 6.858}, "sites": [["Ca", "1a", 0, 0, 0], ["Cr", "1b", 0, 0, 0.5], ["P", "2d", "1/3", "2/3", 0.2584], ["O", "2d", "1/3", "2/3", 0.0387], ["O", "6g", 0.0574, 0.3377, 0.3309]], "relaxed_in": "r²SCAN+U (U = 1 eV on Cr)", "starting_structure": "a calculated one from the Alexandria database"}, "values": {"sites": {"Ca": {"Vzz_1e21_V_per_m2": 0.62, "asymmetry": 0.0, "isotope": "43Ca", "quadrupole_coupling_size_MHz": 0.609, "highest_NQR_line_MHz": 0.131}, "Cr": {"Vzz_1e21_V_per_m2": 7.91, "asymmetry": 0.0, "isotope": "53Cr", "quadrupole_coupling_size_MHz": 28.7, "highest_NQR_line_MHz": 14.3}, "P": {"Vzz_1e21_V_per_m2": -2.91, "asymmetry": 0.0}, "O1": {"Vzz_1e21_V_per_m2": 6.53, "asymmetry": 0.0, "Vzz_axis": "along c (towards a neighbouring P)", "isotope": "17O", "quadrupole_coupling_size_MHz": 4.04, "highest_NQR_line_MHz": 1.21}, "O2": {"Vzz_1e21_V_per_m2": 9.39, "asymmetry": 0.24, "Vzz_axis": "at 12° to its shortest bond (to P)", "isotope": "17O", "quadrupole_coupling_size_MHz": 5.81, "highest_NQR_line_MHz": 1.72}}}, "ground_state": {"method": "r²SCAN+U", "program": "dft", "energy_above_hull_meV_per_atom": 74, "magnetic_order": "ferromagnetic", "kind_of_order_is_decided_in_this_method": false}, "notes_on_the_results": {"notes": ["By Löwdin's projections, O1's p orbital along the axis of Vzz holds 1.58 electrons, and the two across it 1.74 each on average; O2's p orbital along the axis of Vzz holds 1.54 electrons, and the two across it 1.75 each on average. These counts move charge from anions to cations, so they compare only between sites with like neighbours, and to about 0.03 electron. In our tests such counts followed large changes of a gradient, but not always those of about 10%.", "The remaining notes are on the crystal's structure and ground state.", "Another structure of this formula, one from Alexandria in space group C2/m, lies 61 meV per atom below the crystal.", "The magnetic order is undecided, since the lowest states are too close to rank with confidence.", "The gap depends on the order: in r²SCAN+U and on the same k-points, another state, with opposed spins and no net moment, has a gap that is 0.05 eV wider.", "The electrons with a U may settle in several states, and this is the lowest that a search found in this cell.", "In our tests on oxides of tetravalent or pentavalent Cr, so narrow a gap in r²SCAN with a U was typically a quarter of HSE06's. So it may be several times too narrow, though the only one that we could set against measurement was too wide."]}, "run_times": {"this_property": ["r²SCAN+U single point with electric field gradients (12 atoms, 294 k-points, spin-polarised): 13 s on 16 vCPUs (Intel Xeon).", "r²SCAN+U single point (12 atoms, 294 k-points, spin-polarised): 13 s on 16 vCPUs (Intel Xeon).", "Together these used 6.9 vCPU-minutes."]}}